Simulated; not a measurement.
{"series": "Responses to fields and strains: Fluorite oxides with 1 Si on cation sites, in a cell of 32 formula units, stress-free", "what_changes": "the host", "about": "These values are gathered from the members' own records, and the series may have further members that aren't given here. A pair of members is compared in the methods that have both. The methods disagree on it if two put it in opposite orders, each by more than any stated margin, and it's otherwise too close to tell if one is within that margin. Signs are counted likewise. A percentage is null where the mean size is within the margin. Agreement between methods doesn't show that they're right.", "quantities": [{"quantity": "the polar phase's mean static permittivity", "methods_and_checks": ["DFT, for one domain at 0 K, from structures that the learned potential PET-MAD proposed. Each functional has its own relaxations. Against measurements, the static permittivity of stress-free cells in r²SCAN+rVV10 had errors of −31 to +145% (8 values) in HfO2 and its alloys and −11 to +27% (6 values) in ZrO2 and its alloys."], "members": [{"member": "Hf0.5Zr0.5O2", "r²SCAN+rVV10": 23.0, "r²SCAN": 23.9, "PBEsol": 24.3, "LDA": 22.8, "HSE06": 23.0}, {"member": "HfO2", "r²SCAN+rVV10": 22.3, "r²SCAN": 22.8, "PBEsol": 23.4, "LDA": 21.9, "HSE06": 21.9}, {"member": "ZrO2", "r²SCAN+rVV10": 26.1, "r²SCAN": 26.8, "PBEsol": 28.0, "LDA": 25.6, "HSE06": 25.6}, {"member": "Hf0.75Zr0.25O2", "r²SCAN+rVV10": 23.4, "r²SCAN": 23.8, "PBEsol": 24.3, "LDA": 22.7, "HSE06": 22.7}, {"member": "Hf0.25Zr0.75O2", "r²SCAN+rVV10": 25.8, "r²SCAN": 25.8, "PBEsol": 26.6, "LDA": 24.6}]}, {"quantity": "the polar phase's e33, in C/m²", "methods_and_checks": ["DFT, for one domain at 0 K, from structures that the learned potential PET-MAD proposed. Each functional has its own relaxations. Signs are for an axis along the polarisation, as counted from the fluorite structure. This quantity wasn't checked against measurements in HfO2 or ZrO2."], "members": [{"member": "Hf0.5Zr0.5O2", "r²SCAN+rVV10": -1.31, "r²SCAN": -1.14, "PBEsol": -1.23, "LDA": -1.45, "HSE06": -1.11}, {"member": "HfO2", "r²SCAN+rVV10": -1.51, "r²SCAN": -1.46, "PBEsol": -1.47, "LDA": -1.56, "HSE06": -1.52}, {"member": "ZrO2", "r²SCAN+rVV10": -1.83, "r²SCAN": -1.68, "PBEsol": -1.66, "LDA": -1.86, "HSE06": -1.6}, {"member": "Hf0.75Zr0.25O2", "r²SCAN+rVV10": -1.58, "r²SCAN": -1.54, "PBEsol": -1.53, "LDA": -1.65, "HSE06": -1.56}, {"member": "Hf0.25Zr0.75O2", "r²SCAN+rVV10": -1.72, "r²SCAN": -1.64, "PBEsol": -1.61, "LDA": -1.79, "HSE06": -1.6}], "agreement": {"margin": 0.015, "all methods": {"on_each_member's_sign": {"agree": 5, "disagree": 0}, "on_each_pair's_order": {"agree": 9, "disagree": 0, "too_close_to_tell": 1}}, "r²SCAN against r²SCAN+rVV10": {"on_each_member's_sign": {"agree": 5, "disagree": 0}, "on_each_pair's_order": {"agree": 10, "disagree": 0}, "mean_difference": 0.098, "mean_absolute_difference_as_percent_of_the_mean_size": 6.2, "mean_absolute_difference_in_changes_between_members_as_percent_of_their_mean_size": 28.8}, "PBEsol against r²SCAN+rVV10": {"on_each_member's_sign": {"agree": 5, "disagree": 0}, "on_each_pair's_order": {"agree": 10, "disagree": 0}, "mean_difference": 0.09, "mean_absolute_difference_as_percent_of_the_mean_size": 5.7, "mean_absolute_difference_in_changes_between_members_as_percent_of_their_mean_size": 25.6}, "LDA against r²SCAN+rVV10": {"on_each_member's_sign": {"agree": 5, "disagree": 0}, "on_each_pair's_order": {"agree": 10, "disagree": 0}, "mean_difference": -0.072, "mean_absolute_difference_as_percent_of_the_mean_size": 4.5, "mean_absolute_difference_in_changes_between_members_as_percent_of_their_mean_size": 19.2}, "HSE06 against r²SCAN+rVV10": {"on_each_member's_sign": {"agree": 5, "disagree": 0}, "on_each_pair's_order": {"agree": 9, "disagree": 0, "too_close_to_tell": 1}, "mean_difference": 0.112, "mean_absolute_difference_as_percent_of_the_mean_size": 7.3, "mean_absolute_difference_in_changes_between_members_as_percent_of_their_mean_size": 52.8}}}, {"quantity": "the polar phase's d33 with its plane clamped, in pm/V", "methods_and_checks": ["DFT, for one domain at 0 K, from structures that the learned potential PET-MAD proposed. Each functional has its own relaxations. Signs are for an axis along the polarisation, as counted from the fluorite structure. This quantity wasn't checked against measurements in HfO2 or ZrO2."], "members": [{"member": "Hf0.5Zr0.5O2", "r²SCAN+rVV10": -3.48, "r²SCAN": -3.01, "PBEsol": -3.4, "LDA": -3.88, "HSE06": -2.86}, {"member": "HfO2", "r²SCAN+rVV10": -3.74, "r²SCAN": -3.67, "PBEsol": -3.8, "LDA": -3.87, "HSE06": -3.79}, {"member": "ZrO2", "r²SCAN+rVV10": -4.96, "r²SCAN": -4.51, "PBEsol": -4.58, "LDA": -4.96, "HSE06": -4.16}, {"member": "Hf0.75Zr0.25O2", "r²SCAN+rVV10": -4.03, "r²SCAN": -3.97, "PBEsol": -4.05, "LDA": -4.18, "HSE06": -3.98}, {"member": "Hf0.25Zr0.75O2", "r²SCAN+rVV10": -4.62, "r²SCAN": -4.36, "PBEsol": -4.37, "LDA": -4.67, "HSE06": -4.13}], "agreement": {"margin": 0.05, "all methods": {"on_each_member's_sign": {"agree": 5, "disagree": 0}, "on_each_pair's_order": {"agree": 8, "disagree": 0, "too_close_to_tell": 2}}, "r²SCAN against r²SCAN+rVV10": {"on_each_member's_sign": {"agree": 5, "disagree": 0}, "on_each_pair's_order": {"agree": 10, "disagree": 0}, "mean_difference": 0.262, "mean_absolute_difference_as_percent_of_the_mean_size": 6.3, "mean_absolute_difference_in_changes_between_members_as_percent_of_their_mean_size": 31.3}, "PBEsol against r²SCAN+rVV10": {"on_each_member's_sign": {"agree": 5, "disagree": 0}, "on_each_pair's_order": {"agree": 10, "disagree": 0}, "mean_difference": 0.126, "mean_absolute_difference_as_percent_of_the_mean_size": 3.8, "mean_absolute_difference_in_changes_between_members_as_percent_of_their_mean_size": 29.9}, "LDA against r²SCAN+rVV10": {"on_each_member's_sign": {"agree": 5, "disagree": 0}, "on_each_pair's_order": {"agree": 9, "disagree": 0, "too_close_to_tell": 1}, "mean_difference": -0.146, "mean_absolute_difference_as_percent_of_the_mean_size": 3.5, "mean_absolute_difference_in_changes_between_members_as_percent_of_their_mean_size": 23.4}, "HSE06 against r²SCAN+rVV10": {"on_each_member's_sign": {"agree": 5, "disagree": 0}, "on_each_pair's_order": {"agree": 9, "disagree": 0, "too_close_to_tell": 1}, "mean_difference": 0.382, "mean_absolute_difference_as_percent_of_the_mean_size": 9.6, "mean_absolute_difference_in_changes_between_members_as_percent_of_their_mean_size": 59.1}}}, {"quantity": "the tetragonal phase's mean static permittivity", "methods_and_checks": ["DFT, for one domain at 0 K, from structures that the learned potential PET-MAD proposed. Each functional has its own relaxations. Against measurements, the static permittivity of stress-free cells in r²SCAN+rVV10 had errors of −31 to +145% (8 values) in HfO2 and its alloys and −11 to +27% (6 values) in ZrO2 and its alloys."], "members": [{"member": "Hf0.5Zr0.5O2", "note": "In r²SCAN and HSE06 the tetragonal cell has distorted with the cell's own period, and only 52% of the Hf and Zr that could have eight bonds keep them. That can halve its permittivity. The other methods are in a less distorted form.", "r²SCAN+rVV10": 51.2, "r²SCAN": 34.5, "PBEsol": 52.1, "LDA": 37.4, "HSE06": 30.3}, {"member": "HfO2", "note": "In r²SCAN and HSE06 the tetragonal cell has distorted with the cell's own period, and only 35% of the Hf and Zr that could have eight bonds keep them. That can halve its permittivity. The other methods are in a less distorted form. In r²SCAN+rVV10 the tetragonal cell would deform if it were wholly free, so its permittivity is only that of a held cell. The other methods weren't tested for that.", "PBEsol": 69.6, "LDA": 44.1, "HSE06": 26.1}, {"member": "ZrO2", "r²SCAN+rVV10": 41.7, "r²SCAN": 48.1, "PBEsol": 43.6, "LDA": 34.0, "HSE06": 45.3}, {"member": "Hf0.75Zr0.25O2", "note": "In r²SCAN+rVV10, r²SCAN and HSE06 the tetragonal cell has distorted with the cell's own period, and only 35 to 58% of the Hf and Zr that could have eight bonds keep them. That can halve its permittivity. The other methods are in a less distorted form. The tetragonal phase's atoms moved further after its cell was relaxed, which leaves a stress of 1.5 GPa in r²SCAN+rVV10.", "r²SCAN+rVV10": 39.1, "r²SCAN": 30.0, "PBEsol": 64.4, "LDA": 41.9, "HSE06": 28.3}, {"member": "Hf0.25Zr0.75O2", "note": "In r²SCAN the tetragonal cell has distorted with the cell's own period, and only 71% of the Hf and Zr that could have eight bonds keep them. That can halve its permittivity. The other methods are in a less distorted form.", "r²SCAN+rVV10": 46.6, "r²SCAN": 43.6, "PBEsol": 47.9, "LDA": 35.9, "HSE06": 51.2}]}, {"quantity": "the monoclinic phase's mean static permittivity", "methods_and_checks": ["DFT, for one domain at 0 K, from structures that the learned potential PET-MAD proposed. Each functional has its own relaxations. Against measurements, the static permittivity of stress-free cells in r²SCAN+rVV10 had errors of −31 to +145% (8 values) in HfO2 and its alloys and −11 to +27% (6 values) in ZrO2 and its alloys."], "members": [{"member": "Hf0.5Zr0.5O2", "r²SCAN+rVV10": 18.2, "r²SCAN": 18.5, "PBEsol": 19.2, "LDA": 18.9, "HSE06": 17.8}, {"member": "HfO2", "r²SCAN+rVV10": 17.3, "r²SCAN": 17.4, "PBEsol": 18.5, "LDA": 17.7, "HSE06": 16.8}, {"member": "ZrO2", "r²SCAN+rVV10": 19.2, "r²SCAN": 19.5, "PBEsol": 20.1, "LDA": 19.9, "HSE06": 18.8}, {"member": "Hf0.75Zr0.25O2", "r²SCAN+rVV10": 17.7, "r²SCAN": 18.0, "PBEsol": 18.9, "LDA": 18.2, "HSE06": 17.3}, {"member": "Hf0.25Zr0.75O2", "r²SCAN+rVV10": 18.6, "r²SCAN": 19.0, "PBEsol": 19.5, "LDA": 18.6, "HSE06": 18.4}], "agreement": {"margin": 0.2, "all methods": {"on_each_member's_sign": {"agree": 5, "disagree": 0}, "on_each_pair's_order": {"agree": 9, "disagree": 1}}, "r²SCAN against r²SCAN+rVV10": {"on_each_member's_sign": {"agree": 5, "disagree": 0}, "on_each_pair's_order": {"agree": 10, "disagree": 0}, "mean_difference": 0.28, "mean_absolute_difference_as_percent_of_the_mean_size": 1.5, "mean_absolute_difference_in_changes_between_members_as_percent_of_their_mean_size": 12.8}, "PBEsol against r²SCAN+rVV10": {"on_each_member's_sign": {"agree": 5, "disagree": 0}, "on_each_pair's_order": {"agree": 10, "disagree": 0}, "mean_difference": 1.04, "mean_absolute_difference_as_percent_of_the_mean_size": 5.7, "mean_absolute_difference_in_changes_between_members_as_percent_of_their_mean_size": 19.1}, "LDA against r²SCAN+rVV10": {"on_each_member's_sign": {"agree": 5, "disagree": 0}, "on_each_pair's_order": {"agree": 9, "disagree": 1}, "mean_difference": 0.46, "mean_absolute_difference_as_percent_of_the_mean_size": 2.5, "mean_absolute_difference_in_changes_between_members_as_percent_of_their_mean_size": 36.2}, "HSE06 against r²SCAN+rVV10": {"on_each_member's_sign": {"agree": 5, "disagree": 0}, "on_each_pair's_order": {"agree": 10, "disagree": 0}, "mean_difference": -0.38, "mean_absolute_difference_as_percent_of_the_mean_size": 2.1, "mean_absolute_difference_in_changes_between_members_as_percent_of_their_mean_size": 12.8}}}]}